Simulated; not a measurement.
{"formula": "Pd7Al2Sn", "space_group": "I4/mmm", "property": "plasma frequency and Fermi velocity", "method": {"name": "r²SCAN", "program": "The DFT code and BoltzTraP2 26.3.1", "known_error": "In our tests on 28 metals, its plasma frequencies missed the measured ones by 13% in the median and were mostly too high, most of all in the magnets Fe and FeSn, at 1.7 and 2.6 times the measured."}, "notes": ["BoltzTraP2 interpolated the bands from 918 irreducible k-points. The sums over the Fermi surface are at 300 K, without spin–orbit coupling. The plasma frequency is Drude's, unscreened. All electrons are taken to have one mean free path λ, which isn't calculated. Correlations that make electrons heavier are left out."], "structure": {"cell": {"a": 4.059, "c": 19.473}, "sites": [["Pd", "2a", 0, 0, 0], ["Pd", "4d", 0, 0.5, 0.25], ["Pd", "8g", 0, 0.5, 0.1007], ["Al", "4e", 0, 0, 0.175], ["Sn", "2b", 0, 0, 0.5]], "relaxed_in": "r²SCAN", "starting_structure": "a calculated one from the Alexandria database"}, "values": {"plasma_frequency_eV": 4.46, "rms_fermi_velocity_1e5_m_per_s": 6.66, "resistivity_times_mean_free_path_1e-16_ohm_m2": 17.7, "lowest_plasma_frequency_eV": 4.26, "highest_plasma_frequency_eV": 4.56, "resistivity_times_mean_free_path_along_best_axis_1e-16_ohm_m2": 17.6, "resistivity_times_mean_free_path_along_worst_axis_1e-16_ohm_m2": 17.9}, "ground_state": {"method": "r²SCAN", "program": "dft", "energy_above_hull_meV_per_atom": 92, "magnetic_order": "none"}, "notes_on_the_results": {"notes": ["The plasma frequency is 4.56 eV in the ab plane and 4.26 along c, with a root mean square of 4.46. On their own k-mesh, these sums have 0.28 states per eV and atom at the Fermi level.", "The resistivity times λ is 17.6 × 10⁻¹⁶ Ω m² in the ab plane and 17.9 along c, with a harmonic mean of 17.7."]}, "run_times": {"this_property": ["r²SCAN single point with band energies (10 atoms, 288 k-points, bands at 60 k-points): 10 s on 4 vCPUs (AMD EPYC).", "r²SCAN single point with band energies, 6 runs (10 atoms, 288 k-points): from 11 s (bands at 302 k-points) to 27 s (bands at 320 k-points) on 16 vCPUs, summing to 92 s.", "BoltzTraP2, band interpolation and Boltzmann transport, 4 runs (10 atoms, 5 bands): from 10 s (60 irreducible k-points) to 15 s (302 irreducible k-points) on 4 vCPUs (AMD EPYC), summing to 53 s.", "Together these used 29 vCPU-minutes."]}}